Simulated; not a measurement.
{"formula": "Sr2PdIn3", "space_group": "Cm", "property": "electric field gradients and quadrupole couplings", "method": {"name": "r²SCAN", "program": "our DFT code", "known_error": "In our tests on 74 crystals, 83 quadrupole couplings of various elements lay typically 10% from the measured ones, and within 25% four times in five, though small ones can be far off."}, "notes": ["The gradients are for atoms at rest. Vzz is the tensor's principal value of largest size. A coupling is the size of eQVzz/h, for the isotope's tabulated quadrupole moment Q (Stone, IAEA, INDC(NDS)-0833, 2021). A site's number counts its element's sites in the structure's order.", "Spin–orbit coupling is left out, which can move the gradients at and beside In. In our tests it moved some heavy elements' by next to nothing, and Bi's in Bi₂Se₃ by over half.", "The gradient at Pd is what is left of large parts that cancel. In our repeats of gradients over 0.3 × 10²¹ V/m² that passed our other checks, our DFT code's and VASP's sizes differed by over a quarter at 3 of 36 sites of Pd and 12 of 55 of Pt."], "caution": "Some of these results are doubtful; see the notes after them.", "structure": {"cell": {"a": 11.373, "b": 4.837, "c": 7.915, "beta": 130.29}, "sites": [["Sr", "2a", 0, 0, 0], ["Sr", "2a", 0.1145, 0, 0.6081], ["Pd", "2a", 0.396, 0, 0.5864], ["In", "2a", 0.3869, 0, 0.2189], ["In", "2a", 0.6964, 0, 0.9913], ["In", "2a", 0.7393, 0, 0.4156]], "relaxed_in": "r²SCAN", "starting_structure": "a calculated one from the Alexandria database"}, "values": {"sites": {"Sr1": {"Vzz_1e21_V_per_m2": 1.27, "asymmetry": 0.03, "isotope": "87Sr", "quadrupole_coupling_size_MHz": 9.37, "highest_NQR_line_MHz": 1.56}, "Sr2": {"Vzz_1e21_V_per_m2": 3.11, "asymmetry": 0.22, "isotope": "87Sr", "quadrupole_coupling_size_MHz": 22.9, "highest_NQR_line_MHz": 3.8}, "Pd": {"Vzz_1e21_V_per_m2": 6.69, "asymmetry": 0.44, "isotope": "105Pd", "quadrupole_coupling_size_MHz": 107, "highest_NQR_line_MHz": 30.9}, "In1": {"Vzz_1e21_V_per_m2": 7.43, "asymmetry": 0.2, "Vzz_axis": "at 30° to its shortest bond (to Pd)", "isotope": "115In", "quadrupole_coupling_size_MHz": 139, "highest_NQR_line_MHz": 23.0}, "In2": {"Vzz_1e21_V_per_m2": -2.43, "asymmetry": 0.79, "Vzz_axis": "at 26° to its shortest bond (to Pd)", "isotope": "115In", "quadrupole_coupling_size_MHz": 45.3, "highest_NQR_line_MHz": 7.14}, "In3": {"Vzz_1e21_V_per_m2": 9.05, "asymmetry": 0.09, "Vzz_axis": "at 73° to its shortest bond (to Pd)", "isotope": "115In", "quadrupole_coupling_size_MHz": 169, "highest_NQR_line_MHz": 28.2}}}, "ground_state": {"method": "r²SCAN", "program": "our DFT code", "energy_above_hull_meV_per_atom": 23, "magnetic_order": "none"}, "notes_on_the_results": {"notes": ["By Löwdin's projections, In1's p orbital along the axis of Vzz holds 0.64 electrons, and the two across it 0.73 each on average; In2's p orbital along the axis of Vzz holds 0.80 electrons, and the two across it 0.75 each on average; In3's p orbital along the axis of Vzz holds 0.62 electrons, and the two across it 0.75 each on average. These counts move charge from anions to cations, so they compare only between sites with like neighbours, and to about 0.03 electron. In our tests an imbalance of under 0.2 electron followed the gradient poorly.", "At Sr1, Sr2 and Pd, a coarser mesh of k-points may change the gradient by up to a quarter, or by 0.04 × 10²¹ V/m² where it is small."]}, "run_times": {"this_property": ["Our DFT code, r²SCAN single point with electric field gradients, 2 runs (6 atoms): 19 s (1,176 k-points) and 33 s (2,376 k-points) on 16 vCPUs (AMD EPYC).", "Our DFT code, r²SCAN single point (6 atoms, 560 k-points): 54 s on 4 vCPUs (AMD EPYC).", "Together these used 17 vCPU-minutes."]}}